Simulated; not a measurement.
{"formula": "MnSiF6", "space_group": "R-3", "property": "electronic permittivity and Born charges", "method": {"name": "HSE06 perturbation theory, with the ions held, on the structure from r²SCAN+U (U = 1.7 eV on Mn), in its magnetic order", "program": "dft", "known_error": "In our tests of HSE06 on 15 magnetic insulators, beside four in which it gave no value or didn't finish, the electronic permittivity was typically 6% from the measured one, and no crystal's mean error was much over 10%, except in two compounds of Eu, whose values were 20 and 51% too high."}, "notes": ["The indices and the reflectance, at normal incidence, hold well below the gap and above the vibrations, and the polarisability is by Clausius and Mossotti's relation. A single permittivity is a mean over directions, and the single index and the reflectance follow from the mean electronic permittivity. The principal indices are listed lowest first, and the birefringence is their spread.", "Tensors have x along a and y in the plane of a and b, and a Born tensor is that of the atom at its site's listed position, with a row for each direction of the field.", "The structure's stability wasn't tested in HSE06.", "The remaining notes are on the crystal's structure and ground state.", "In our tests on five chlorides and bromides, the gap in r²SCAN with a U was up to 1.5 eV too narrow. We have tested no fluoride, whose gap may be several eV too narrow.", "r²SCAN+U can choose the wrong magnetic order, or give one to a crystal that really has none."], "caution": "The crystal's structure or ground state is in some doubt; see the notes after the results.", "structure": {"cell": {"a": 4.994, "c": 13.263}, "sites": [["Mn", "3a", 0, 0, 0], ["Si", "3b", 0, 0, 0.5], ["F", "18f", 0.0429, 0.4062, 0.2404]], "relaxed_in": "r²SCAN+U (U = 1.7 eV on Mn)", "starting_structure": "a calculated one, made by putting other elements into a structure from the Materials Project or the Crystallography Open Database and relaxing it with the learned potential PET-OMat"}, "values": {"electronic_permittivity": 2.01, "refractive_index": 1.42, "principal_refractive_indices": [1.414, 1.414, 1.421], "birefringence": 0.006, "reflectance_below_the_gap": 0.03, "electronic_polarisability_Å3_per_formula_unit": 5.73, "electronic_permittivity_tensor": [[2.0, 0, 0], [0, 2.0, 0], [0, 0, 2.02]], "born_charges_e": [{"site": "Mn", "mean": 2.4, "tensor": [[2.38, -0.12, 0], [0.12, 2.38, 0], [0, 0, 2.46]]}, {"site": "Si", "mean": 3.7, "tensor": [[3.67, 0.28, 0], [-0.28, 3.67, 0], [0, 0, 3.77]]}, {"site": "F", "mean": -1.02, "tensor": [[-1.09, -0.3, 0.38], [-0.24, -0.93, 0.28], [0.38, 0.28, -1.04]]}]}, "ground_state": {"method": "r²SCAN+U", "program": "dft", "energy_above_hull_meV_per_atom": 0, "magnetic_order": "antiferromagnetic", "kind_of_order_is_decided_in_this_method": false}, "notes_on_the_results": {"notes": ["The remaining notes are on the crystal's structure and ground state.", "The magnetic order is undecided, since the lowest states are too close to rank with confidence.", "The gap depends on the order: in r²SCAN+U and on the same k-points, another state, with a net moment of 5.0 μB per formula unit, has a gap that is 0.37 eV narrower."]}, "run_times": {"this_property": ["HSE06 single point (16 atoms, 16 k-points, spin-polarised): 12 s on 16 vCPUs (AMD EPYC).", "HSE06 DFPT permittivity and Born charges with their ground state (16 atoms, 16 k-points, further k-points of its own for the field's response, spin-polarised): 86 s on 16 vCPUs (AMD EPYC).", "Together these used 26 vCPU-minutes."]}}